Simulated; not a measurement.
{"formula": "Bi2O2S", "space_group": "Pnnm", "property": "vacancy", "of": {"defect": "Bi vacancy", "charge": 0}, "method": {"name": "r²SCAN supercell, relaxed in a fixed cell", "program": "dft", "known_error": "In 25 pure metals the vacancy's energy was 0.3 eV from the measured one on average and up to 1.1 eV off, and five vacancies other than O's in compounds with a gap were 0.2 to 1.1 eV too low; no alloy or metallic compound was checked, and of magnetic compounds only two oxides, whose O vacancies were 0.3 and 0.9 eV too high."}, "notes": ["It is in a supercell of 80 atoms that repeats every 11.0 Å.", "In the compound the chemical potential of Bi is at most its element's, and wherever it is lower, the vacancy costs less by as much.", "Only the neutral defect was calculated, though in a crystal with a gap a charged one may cost less.", "The values leave out spin–orbit coupling.", "The remaining notes are on the crystal's structure and ground state.", "Without spin–orbit coupling, the gap in r²SCAN of a compound of Pb, Bi or Po can be far wider than the real one, as it is in PbTe and Bi₂Te₃.", "With spin–orbit coupling a gap in r²SCAN is usually too narrow, so it needn't be nearer the real one than the gap without."], "caution": "Some of these results are doubtful; see the notes after them.", "structure": {"cell": {"a": 3.92, "b": 11.964, "c": 3.849}, "sites": [["Bi", "4g", 0.1111, 0.3556, 0], ["O", "4g", 0.4232, 0.7486, 0], ["S", "2a", 0, 0, 0]], "relaxed_in": "r²SCAN", "starting_structure": "a calculated one from the Materials Project"}, "values": {"formation_energy_with_its_atom_put_in_its_element_eV": 4.49, "the_same_with_no_atom_moved_eV": 6.57, "element_as": "rhombohedral Bi (space group R-3m)", "change_of_net_moment_muB": null}, "ground_state": {"method": "r²SCAN", "program": "dft", "energy_above_hull_meV_per_atom": 0, "magnetic_order": "none"}, "notes_on_the_results": {"notes": ["Relaxing moves the nearest atoms: 4 O by 0.10 to 0.21 Å outwards.", "It has no moment in this cell, where both spins share an odd number of electrons equally, though a lone vacancy would have at least one unpaired. A state with 1.8 μB lies 0.02 eV lower in this cell. It was set aside, since it lies higher once each has its estimated correction for band filling. That estimate is rough for such a vacancy, so its moment is unsure. The crystal's gap in r²SCAN is 1.23 eV, and the vacancy leaves 3.0 holes in the valence band or near it. Electrons or holes crowd the band of so small a cell, and an estimate of that, 0.44 eV, has been taken off the energy. Even so, the vacancy's energy can lie 0.5 eV from a lone one's.", "Many real oxides, nitrides and halides trap a hole on one or two anions beside a cation's vacancy, and a functional without exact exchange tends to spread it. So such a vacancy's empty levels may lie much deeper in the gap, and nothing here shows that it is a shallow acceptor.", "One S lies 8.5 Å away, about as far as the supercell reaches, yet its bond to one Bi, which is 8.4 Å from the defect, goes from 3.01 to 3.16 Å. So the distortion may be that of the defect and its copies together, and a lone one's may differ. A learned potential (PET-OMat) gave DFT its first guess, and found no other low minimum by pushing the atoms around this vacancy. Four further starting structures for DFT had a new bond between two of the vacancy's anions. Those gave no clearly lower form. Also relaxed: the same site from a starting structure with bonded anions, 1.20 eV higher (its largest move is O's 1.51 Å and its shortest new contact is O–O at 1.34 Å); the same site from a starting structure with bonded anions, 1.27 eV higher (its largest move is O's 1.49 Å and its shortest new contact is O–O at 1.33 Å); the same site from a starting structure with bonded anions, 1.79 eV higher (its largest move is O's 2.74 Å and its shortest new contact is O–O at 1.44 Å); the same site from a starting structure with bonded anions, 2.36 eV higher."]}, "run_times": {"this_property": ["The learned potential PET-OMat, relaxations of a supercell with a vacancy (79 atoms, 1 defect position): 42 s on 16 vCPUs (AMD EPYC).", "r²SCAN relaxation in a fixed cell, 10 runs (4 k-points): from 32 s (80 atoms, 7 steps) to 2.4 min (79 atoms, 28 steps) on 16 vCPUs (AMD EPYC), summing to 12 min.", "r²SCAN single point, 13 runs: from 18 s (79 atoms, 4 k-points) to 55 s (80 atoms, 16 k-points) on 16 vCPUs (AMD EPYC), summing to 9.0 min.", "r²SCAN single point (10 atoms, 128 k-points): 10 s on 4 vCPUs (AMD EPYC).", "Together these used 5.9 vCPU-hours.", "Its runs, timed or not, include those on the perfect crystal, but not any shared ones behind its element's energy."]}}